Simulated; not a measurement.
{"formula": "C20H12Cl2N2", "space_group": "P-1", "property": "spin–orbit splittings at the band edges", "method": {"name": "r²SCAN with spin–orbit coupling", "program": "dft", "known_error": "In our tests on 11 semiconductors with no atom heavier than tellurium, r²SCAN's split-off energies were typically 5% under the measured ones (in Carrier and Wei, arXiv:cond-mat/0403409), while its gaps are usually too narrow, and its spin splittings have had only one test against measurement (Sakano et al., arXiv:1205.3005)."}, "notes": ["The bands, and so the gap, were made self-consistent with spin–orbit coupling, with no atom moved.", "The crystal has an inversion, which with time reversal keeps every level twofold, so no band's spins are split.", "Coordinates of k are in the reciprocal axes of the conventional cell.", "The remaining notes are on the crystal's structure and ground state.", "In a crystal of molecules, the gap in r²SCAN+rVV10 was typically 35 to 45% narrower than by G₀W₀ in our tests."], "values": {"r²SCAN_gap_without_the_coupling_eV": 2.61, "r²SCAN_gap_with_the_coupling_eV": 2.61, "valence_top_at": "Γ", "conduction_bottom_at": "near k = (0.48, −0.29, 0.08)", "valence_spin_splitting_meV": 0, "valence_spin_splitting_coefficient_α_eV_Å": 0, "conduction_spin_splitting_meV": 0, "conduction_spin_splitting_coefficient_α_eV_Å": 0}, "structure": {"cell": {"a": 5.902, "b": 11.762, "c": 11.522, "alpha": 104.67, "beta": 90.41, "gamma": 97.46}, "sites": [["C", "2i", 0.0217, 0.1764, 0.4012], ["C", "2i", 0.0357, 0.2752, 0.8169], ["C", "2i", 0.0756, 0.9402, 0.3081], ["C", "2i", 0.1141, 0.8148, 0.2678], ["C", "2i", 0.1342, 0.0293, 0.6478], ["C", "2i", 0.1609, 0.9113, 0.5997], ["C", "2i", 0.1599, 0.583, 0.226], ["C", "2i", 0.187, 0.1458, 0.9346], ["C", "2i", 0.2318, 0.1482, 0.3575], ["C", "2i", 0.2132, 0.2485, 0.8931], ["C", "2i", 0.1873, 0.4631, 0.2118], ["C", "2i", 0.2576, 0.0297, 0.312], ["C", "2i", 0.3227, 0.6732, 0.2991], ["C", "2i", 0.3499, 0.1266, 0.0123], ["C", "2i", 0.3709, 0.4351, 0.2675], ["C", "2i", 0.4078, 0.3319, 0.932], ["C", "2i", 0.425, 0.6871, -0.0073], ["C", "2i", 0.4661, 0.4758, 0.6615], ["C", "2i", 0.4567, 0.79, 0.9529], ["C", "2i", 0.4893, 0.3582, 0.6459], ["H", "2i", 0.0358, 0.0808, 0.9087], ["H", "2i", 0.0635, 0.3949, 0.1557], ["H", "2i", 0.2775, 0.0975, 0.6486], ["H", "2i", 0.2756, 0.6214, 0.9631], ["H", "2i", 0.3197, 0.8873, 0.5607], ["H", "2i", 0.3735, 0.2173, 0.3601], ["H", "2i", 0.3264, 0.0485, 0.0467], ["H", "2i", 0.3219, 0.5006, 0.6195], ["H", "2i", 0.4204, 0.006, 0.2778], ["H", "2i", 0.3668, 0.2881, 0.5913], ["H", "2i", 0.4258, 0.413, 0.9027], ["H", "2i", 0.3925, 0.343, 0.2555], ["N", "2i", -0.0134, 0.6116, 0.1665], ["N", "2i", 0.2934, 0.7885, 0.3194], ["Cl", "2i", 0.0157, 0.6758, 0.5426], ["Cl", "2i", 0.2579, 0.8127, 0.8517]], "relaxed_in": "r²SCAN+rVV10", "starting_structure": "a measured one from the Crystallography Open Database"}, "ground_state": {"method": "r²SCAN+rVV10", "program": "dft", "energy_above_hull_meV_per_atom": 290, "magnetic_order": "none"}, "notes_on_the_results": {"notes": ["Without the coupling, neither edge is a threefold level that lies clear of the other bands, so no split-off energy is given.", "The remaining notes are on the crystal's structure and ground state.", "Its volume ends 6% smaller than in the measured structure from which it began. The calculation leaves out thermal and zero-point expansion."]}, "run_times": {"this_property": ["r²SCAN single point, 2 runs (72 atoms): 14 s (16 k-points) and 52 s (60 k-points) on 16 vCPUs (Intel Xeon).", "r²SCAN single point with band energies, 2 runs (72 atoms, 16 k-points): 36 s (bands at 23 k-points) and 54 s (bands at 86 k-points) on 16 vCPUs (Intel Xeon).", "r²SCAN+SOC single point with band energies (72 atoms, 16 k-points, with a search for the band edges over many further k-points): 45 s on 16 vCPUs (Intel Xeon).", "Together these used 54 vCPU-minutes."]}}